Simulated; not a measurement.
{"formula": "Cr", "space_group": "Im-3m", "property": "dilute substitutional solute", "of": {"solute": "Rh"}, "method": {"name": "r²SCAN supercell, relaxed in a fixed cell and corrected for its strain", "program": "dft", "known_error": "In pure non-magnetic metals, plain r²SCAN missed 22 measured heats of solution by 0.13 eV on average and up to 0.5, 32 changes of volume by 0.6 Å³ and up to 3.8, with transition metals' the worst, and 18 bindings with a vacancy by 0.07 eV and up to 0.2, and all three heats at saturation were 0.3 to 0.7 eV too high; no magnet was checked in this functional."}, "notes": ["Those differ slightly, which adds to the error of any difference between the runs, and can by itself fail a check.", "One atom of Rh took the place of one of Cr in an antiferromagnetic supercell of 64 atoms that repeats every 10.3 Å, and the atoms were relaxed in the fixed cell.", "No site between the atoms was calculated. Each relaxation kept its starting symmetry, so a lower form with less would have been missed. Zero-point motion and the entropy of vibrations are left out.", "The remaining notes are on the crystal's structure and ground state.", "r²SCAN can give a metal moments that are too large, or that the real one lacks, and can choose the wrong order.", "r²SCAN's large moments on Cr made several metals' volumes over 5% too large in our tests."], "caution": "The crystal's structure or ground state is in some doubt; see the notes after the results.", "structure": {"cell": {"a": 2.961}, "sites": [["Cr", "2a", 0, 0, 0]], "relaxed_in": "r²SCAN", "starting_structure": "a measured one from the Crystallography Open Database"}, "values": {"replaces": "Cr", "heat_of_solution_from_its_element_eV": 0.19, "heat_of_solution_at_saturation_eV": 0.49, "change_of_volume_Å3_per_solute_atom": 3.7, "solute_moment_μB": 0.3}, "ground_state": {"method": "r²SCAN", "program": "dft", "energy_above_hull_meV_per_atom": 0, "magnetic_order": "antiferromagnetic"}, "notes_on_the_results": {"notes": ["Its heat of solution is 0.19 eV, counted from fcc Rh (space group Fm-3m). At saturation the heat is 0.49 eV, with a chemical potential, counted from the element at 0 K, of −0.30 eV for Rh, in equilibrium with solid CrRh (structure by analogy). The higher that is, the less dissolves.", "Relaxing moves the nearest atoms: 14 Cr by 0.01 Å outwards on average. By the cell's stress and the host's bulk modulus, each atom of Rh would swell the crystal by 3.7 Å³, or 29% of a mean atom's volume. The Rh has a moment of 0.33 μB. A real solute's may fluctuate or be screened, which this calculation can't show, and its size and heat depend on it.", "The remaining notes are on the crystal's structure and ground state.", "Its volume ends 8% larger than in the measured structure from which it began, which is beyond the usual error.", "Learned potentials relaxed some other structures of this formula and put them higher, and DFT didn't calculate them, so one may still be lower."]}, "run_times": {"this_property": ["Choice of a supercell: 4 s on 16 vCPUs (AMD EPYC).", "r²SCAN single point, 3 runs (2 atoms, 6,912 k-points, spin-polarised): 6 to 7 s each on 4 vCPUs (AMD EPYC), summing to 19 s.", "r²SCAN single point, 2 runs (64 atoms, spin-polarised): 26 s (3×3×3 k-mesh) and 98 s (6×6×6 k-mesh) on 16 vCPUs (AMD EPYC).", "r²SCAN relaxation in a fixed cell, 2 runs (64 atoms, 3×3×3 k-mesh, spin-polarised): 24 s (3 steps) and 35 s (4 steps) on 16 vCPUs (AMD EPYC).", "r²SCAN single point (64 atoms, 3×3×3 k-mesh, spin-polarised): 74 s on 16 vCPUs (AMD EPYC).", "Together these used 71 vCPU-minutes.", "Its runs, timed or not, include those on the perfect crystal, but not any shared ones behind its elements' energies and its competing phases."]}}